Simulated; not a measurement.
{"title": "Selective deposition: MoCl₅ [molybdenum pentachloride] on a layer of the inhibitor butanal on bare W(110)", "layer": {"each_molecule_binds_by": "butanal → C₄H₇O* + ½ H₂", "molecules_in_the_full_cell": 6, "molecules_per_nm2": 4.0, "note": "The layer is taken as given here, whether or not it would form and last at a process's temperature."}, "notation": "A star marks what is bound to the surface, and an inhibitor's group is written as its formula in square brackets.", "series": [{"series": "Selective deposition: MoCl₅ [molybdenum pentachloride] on a layer of butanal on each surface", "what_changes": "the surface"}, {"series": "Selective deposition: each precursor on a layer of butanal on bare W(110)", "what_changes": "the precursor"}, {"series": "Selective deposition: MoCl₅ [molybdenum pentachloride] on a layer of each inhibitor on bare W(110)", "what_changes": "the inhibitor"}], "method": {"slab": "The slab was cut from the bulk crystal, with 4 atomic layers. The lowest 2 are held at the bulk's places. Its pattern was then repeated in a wider cell. Learned potentials proposed the layer's packing. For this record DFT relaxed all but the 42 held atoms of the slab's 156 (W₈₄C₂₄H₄₂O₆), in a periodic cell of 12.94 by 12.94 Å at 118° (1.48 nm²) that is 27.5 Å high. Those atoms and that height are the full layer's.", "dft": "Plane-wave PAW DFT, with a cutoff of 540 eV (around which the plane waves fade out), a 2×2 mesh of k-points shifted from Γ by 0.5 and 0.5 of a step, Gaussian smearing of 0.2 eV and a dipole correction. Each gas is one molecule in a box, at the same cutoff. Structures were converged on r²SCAN+rVV10's own forces, to 0.05 eV/Å, or at worst 0.1, unless a doubt says otherwise, by our optimiser, in which a learned potential only chooses the next point. Each energy is then a single point with a search for lower electronic states, magnetic ones included. The values in optB88-vdW and rev-vdW-DF2 are such single points on r²SCAN+rVV10's structures, and not those methods' own minima or saddles.", "search": "The structures were proposed by the potential PET-MAD (PET-MAD-S 1.6, learned from r²SCAN without spin), with D3(BJ) added. For binding, the whole precursor was dropped on the layer from up to 32 starts, and the lowest were briefly annealed with the layer. A reaction's own start counts as bound too, unless the potential's way in to it has a hump that would hinder it. A lower start behind such a hump is noted, or listed as a reaction if it binds by over 1.8 eV. Each search's energies count from the lowest, in DFT, of a few forms of the layer alone, among them any lower one that it had itself made. These reactions were searched, unless a note says otherwise: the sort that is fastest on the clean face and up to two others, at the roomiest places that the layer leaves, and the likeliest of a few sorts of attack on the inhibitor. For each, the precursor was lowered into the layer from up to 32 starts, held with its bonds half made, and annealed. The lowest structures were climbed to saddles, or scanned along those bonds. Where the top was low, the precursor was also drawn back out by stages, to look for a higher point on its way in. DFT then converged the best path's top and its products, but didn't follow the path between them. A saddle has a negative curvature in DFT along the reacting bonds, and may have soft unstable motions besides. Where none was reached, the top is a structure that springs held, without the springs' energy, which can lie above or below the true saddle. Where the way in has a top too, the values are for the one whose free energy at 500 K is estimated to be higher, and each rate takes whichever is higher by its own method and temperature. A second learned potential also annealed some of the best structures, and its structure is used where DFT found that clearly lower. A lower pose or path, or another reaction altogether, may exist.", "warnings": "The optimiser's points go through the program's interface for dynamics, which can warn of a trajectory's energy whenever the search jumps to an unrelated structure. A real change of electronic state at a given structure shows against its single point, and is then listed as a doubt.", "states": "All of these are r²SCAN+rVV10's, unless a key names another method. An atom's number is its place in the cell, and a bonded neighbour is any atom within about 1.3 times the sum of the covalent radii, which at a saddle can be a mere contact. Energies count from the surface before the step, with any arriving gas far away. Atoms' moments are Hirshfeld's. The dipole is the whole cell's, and is positive where its positive end is on top. The room above a site is the mean distance to the inhibitors' nearest heavy atom from points 1.5, 3 and 4.5 Å above it, each counted up to 6 Å. Positions are those of the precursor and the atoms that hold it, with the vacuum along +z.", "rates": "Rates are by transition-state theory, from each named method's energies on r²SCAN+rVV10's structures, with a value for each temperature. The spread is the range of the methods' logarithms. rev-vdW-DF2 and optB88-vdW are close kin, so their agreement shows little. Gases are ideal, with their translation, rigid rotation, symmetry number and spin. Vibrations from the clean face are r²SCAN+rVV10's harmonic ones for the same sort of state without the inhibitor, so they leave out any entropy that crowding takes. Estimated vibrations come from a rule of ours, which turns a gas's rigid motions into soft vibrations and is fitted to calculated ones, so their prefactors are only typical ones. On 919 calculated states, most of them outside that fit, it misses the free energy's thermal part by 12% on average (about 13-fold in a rate at 280 °C), and by far more with bulky ligands, so it's shifted to match a like calculated state where there is one. Every site is taken to cover 0.2 nm², to match the calculated one, to ignore its neighbours and to trap each molecule that strikes it while it's empty. Desorption follows from that by detailed balance. “At once” marks a constant over kT/h, about 10¹³ s⁻¹, where this theory fails and no spread is given. A reaction's rate is how fast an unreacted site is converted for good, if that were its only reaction. A product can fall back until its by-product leaves, or until a further step uses it up, which is assumed to take a second. Only the time that a site spends unreacted is counted, so a rate can exceed that step's. The rate includes the wait for a molecule, so it can't exceed the collisions, and methods that all reach that limit may still differ on the barrier. Tunnelling, other conformers and a weakly bound molecule's free gliding are left out, so the spread isn't the whole error. These are single steps on an ideal face, and not rates of growth. An unbonded top on the way in has a loose molecule's estimate, plus 0.14 eV at 500 K, which is the mean excess of six such tops' own vibrations on oxides."}, "known_errors": ["This method's transition states missed our check against measurements: r²SCAN+rVV10 put 18 of 19, mostly of small molecules on silicon and metals, lower against the gas than experiments do, and was off by 0.38 eV on average (76% of their mean size, or 3.7 decades in a rate at 250 °C), and rev-vdW-DF2 by 0.30 eV (59%). A second check judged r²SCAN+rVV10's mean errors by pass marks that we fixed beforehand. Its measurements are mostly of small molecules, and its desorptions mostly of weakly bound ones, near 200 K. The 55 free-energy barriers to desorption from metals were 22% off, mostly too high, which passes, but is no better than guessing one value for all (rev-vdW-DF2 was 30% off, mostly too low, and misses). Without Au and Ag r²SCAN+rVV10's error is 32%, which would miss. The 31 on bare oxides and graphite were 18% off, which passes (rev-vdW-DF2 was 29% off, and misses). The 20 prefactors of desorption were 1.5 decades off, mostly too high, which only just passes, but is no better than guessing one value for all. The 16 free-energy barriers to a first reaction on metals were 26% off, mostly too low, which misses (rev-vdW-DF2 was 26% off, mostly too low, and misses). The 14 free-energy barriers to a layer's decomposition on metals were 51% off, mostly too high, which misses, and is no better than guessing one value for all (rev-vdW-DF2 was 50% off, and misses). The worst was four times too high, in a perfect layer that left its fragments no free site, and 3 more layers gave no value. The 10 chances that a precursor reacts at a collision were 4.2 decades off, too high in 8, which misses, and is no better than guessing one value for all (rev-vdW-DF2 was 4.0 decades off, too high in 8, and misses). About half of those references are our estimates from the dose that saturates a face, whereas the calculation is for its best site. The 12 chances that H₂ or CH₄ reacts at a collision with a metal were 1.6 decades off, too high in 12, which passes (rev-vdW-DF2 was 1.0 decades off, too high in 10, and passes). The 43 full layers' densities were 27% off, which misses. On metals the outcome was right for 42 of 43 molecules that react on heating, and 18 of 27 that leave whole, which misses. Another 5 of its slowest cases hadn't ended. No rate was checked for a precursor of Mo, Ru or Hf, on a native oxide, or for any precursor on a layer.", "The layer is one packing in a small periodic cell, on an ideal slab, and a missing molecule repeats in every cell. A real layer has a range of gaps, and boundaries and dirt, and can spread aside to make room. A co-reactant can also change it, as by hydrolysing a silane's remaining ligands. So these numbers don't say whether a real film grows. No barrier in a layer has been checked against a measurement.", "Forty cases on layers were searched again, from another seed and with twice the effort. In r²SCAN+rVV10, 76 bound states moved by 0.06 eV on average (5% of the binding), and three were lower by 0.2 to 0.9 eV. 126 reactions' tops moved by 0.15 eV (13% of their mean distance from the gas's level): 12 were lower by 0.2 to 1.3 eV, and 14 higher by 0.2 to 1.0. So the fastest rate at 250 °C moved over a hundredfold on 17 of 75 faces. Both searches share their potentials and their rules for sites, and can miss the same path.", "Outside the rates, energies are electronic ones, extrapolated to no smearing, with no zero-point, thermal or entropy terms and no spin–orbit coupling. They hold for this slab and coverage, and the slab's size wasn't varied for this case.", "These are calculated steps on ideal slabs, and no forecast of whether or where a film grows, even where the methods agree. A rule that we built on such steps called 22 of 50 published cases of selective deposition rightly (44%), where always saying “no selectivity” gets 25."], "on_the_full_layer": {"the_layer_alone": {"room_above_the_roomiest_site_Å": 1.9, "work_function_eV": 3.83, "dipole_e_Å": 0.98}}, "on_the_layer_with_one_molecule_missing": {"the_layer_alone": {"room_above_the_roomiest_site_Å": 3.1, "work_function_eV": 3.88, "dipole_e_Å": 0.94}, "binding": {"doubts": ["Some of these results are doubtful; see the notes after them."], "value": {"quantity": "adsorption energy of the whole precursor, which is negative where it binds", "eV": {"r²SCAN+rVV10": -4.65, "optB88-vdW": -3.97, "rev-vdW-DF2": -4.05}, "agreement": "The slab's 3 methods with dispersion agree on the sign, and span 0.68 eV, or 15% of r²SCAN+rVV10's value."}, "held_by": "bonding of its Mo to the face's W and bonding of its Cl to the face's W", "shortest_distances_Å": {"its Cl to the face's W": 2.43, "its Mo to the face's W": 2.6}, "height_of_its_Mo_above_the_undisturbed_layer's_highest_heavy_atom_Å": -2.4, "bader_charge_of_the_bound_molecule_e": -1.64, "notes_on_the_results": {"doubts": ["The search moved inhibitors by up to 2.4 Å across the face, and the energies include that. No barrier to those moves was calculated, so the layer may block more than this shows."]}}, "reactions": [{"sort": "scission of its Mo–Cl bond", "equation": "MoCl₅ → MoCl₄* + Cl*", "outcome": "DFT converged a saddle, which in the learned potential leads from the whole precursor to the products.", "doubts": ["Some of these results are doubtful; see the notes after them."], "values": [{"quantity": "energy of the saddle, from the layer and the gas apart", "eV": {"r²SCAN+rVV10": -3.88, "optB88-vdW": -3.19, "rev-vdW-DF2": -3.27}, "agreement": "The slab's 3 methods with dispersion agree on the sign, and span 0.69 eV, or 18% of r²SCAN+rVV10's value."}, {"quantity": "barrier, from the bound precursor to the saddle", "eV": {"r²SCAN+rVV10": 0.78, "optB88-vdW": 0.78, "rev-vdW-DF2": 0.79}, "agreement": "The slab's 3 methods with dispersion span 0.01 eV, or 1% of r²SCAN+rVV10's value."}, {"quantity": "that top less the same reaction's on the clean face, each from its own reactants apart, in its own cell and at its own best site, which needn't be the same one", "eV": {"r²SCAN+rVV10": 2.88, "optB88-vdW": 2.8, "rev-vdW-DF2": 2.87}, "agreement": "The slab's 3 methods with dispersion agree on the sign, and span 0.08 eV, or 3% of r²SCAN+rVV10's value."}, {"quantity": "reaction energy with all the products on the surface, from the layer and the gas apart", "eV": {"r²SCAN+rVV10": -3.86, "optB88-vdW": -3.14, "rev-vdW-DF2": -3.22}, "agreement": "The slab's 3 methods with dispersion agree on the sign, and span 0.72 eV, or 19% of r²SCAN+rVV10's value."}], "states": [{"state": "the reaction's top", "energy_eV": -3.88, "lengths_Å": {"Mo145–Cl148": 3.23, "Mo145–W66": 2.94, "Cl148–W78": 2.45}, "height_of_its_Mo_above_the_undisturbed_layer's_highest_heavy_atom_Å": -2.4, "bonded_neighbours_Å": {"W66": "Cl149 2.49, 10 W at 2.66 to 3.23, Mo145 2.94", "W78": "Cl148 2.45, 10 W at 2.66 to 3.23, Mo145 3.07", "Mo145": "Cl149 2.31, Cl146 2.37, Cl147 2.41, Cl150 2.72, W83 2.56, W66 2.94, W78 3.07, W67 3.16", "Cl148": "W78 2.45, W77 2.66"}, "bader_charges_e": {"W66": 0.23, "W78": 0.25, "Mo145": 1.1, "Cl148": -0.61}, "moments_muB": {"cell": 1.01, "W66": -0.02, "W78": -0.02, "Mo145": 0.96, "Cl148": 0.01}, "work_function_eV": 4.43, "dipole_e_Å": 0.5}, {"state": "the products on the surface", "energy_eV": -3.86, "lengths_Å": {"Mo145–Cl148": 3.66, "Mo145–W66": 2.97, "Cl148–W78": 2.42}, "height_of_its_Mo_above_the_undisturbed_layer's_highest_heavy_atom_Å": -2.4, "bonded_neighbours_Å": {"W66": "Cl149 2.52, 10 W at 2.63 to 3.22, Mo145 2.97", "W78": "Cl148 2.42, 10 W at 2.63 to 3.25, Mo145 3.18", "Mo145": "Cl149 2.33, Cl146 2.36, Cl147 2.37, Cl150 2.90, W83 2.54, W66 2.97, W67 3.11, W78 3.18", "Cl148": "W78 2.42, W77 2.50, W74 2.69"}, "bader_charges_e": {"W66": 0.22, "W78": 0.23, "Mo145": 1.05, "Cl148": -0.6}, "moments_muB": {"cell": 1.06, "W66": -0.03, "W78": -0.02, "Mo145": 0.98, "Cl148": 0.0}, "work_function_eV": 4.23, "dipole_e_Å": 0.67}], "positions_Å": {"the reaction's top": "W66 -0.58 8.12 12.72; W67 -0.75 10.84 12.74; W77 -3.01 4.46 12.67; W78 -3.06 7.15 12.63; W79 -5.89 8.71 12.75; W80 -5.96 11.47 12.65; W83 -3.29 9.86 12.62; Mo145 -2.32 9.12 14.87; Cl146 -3.12 8.65 17.05; Cl147 -0.65 10.82 15.19; Cl148 -3.26 6.03 14.79; Cl149 -0.56 7.64 15.17; Cl150 -4.88 9.99 14.64"}, "notes_on_the_results": {"doubts": ["The search moved inhibitors by up to 2.2 Å across the face, and the energies include that. No barrier to those moves was calculated, so the layer may block more than this shows.", "Bonds that the equation doesn't show have changed in the reaction's top (Mo145–Cl150 parted), and its energy includes that.", "Bonds that the equation doesn't show have changed in the products on the surface (Mo145–Cl150 parted), and its energy includes that."]}}, {"sort": "the reaction of a pose as DFT relaxed it", "equation": "MoCl₅ → its products* (Mo–Cl parted)", "outcome": "A pose that the learned potential had reached from the gas, with springs keeping the precursor whole, reacted as DFT relaxed it. No barrier before that pose was searched for.", "values": [{"quantity": "reaction energy with all the products on the surface, from the layer and the gas apart", "eV": {"r²SCAN+rVV10": -2.6, "optB88-vdW": -2.36, "rev-vdW-DF2": -2.11}, "agreement": "The slab's 3 methods with dispersion agree on the sign, and span 0.49 eV, or 19% of r²SCAN+rVV10's value."}], "states": [{"state": "the products on the surface", "energy_eV": -2.6, "height_of_its_Mo_above_the_undisturbed_layer's_highest_heavy_atom_Å": 0.4, "bonded_neighbours_Å": {"Mo145": "Cl149 2.24, Cl146 2.25, Cl150 2.26, Cl148 2.26, Cl147 2.85"}, "bader_charges_e": {"Mo145": 1.84}, "moments_muB": {"cell": 2.01, "Mo145": 1.57}, "work_function_eV": 4.72, "dipole_e_Å": 0.26}]}], "not_searched": ["No further reaction was searched, since in the learned potential the precursor reacts freely with the face itself."], "note_on_the_rates": "The bound precursor hardly leaves at these temperatures, so its metal is taken up however slowly it then reacts.", "rates": {"celsius": [250, 400, 550], "gas_pressure_Pa": 10, "log10_collisions_with_a_site_per_second": [4.1, 4.1, 4.0], "the_whole_molecule": {"vibrations": "estimated", "entropy_of_adsorption_J_per_mol_K_at_400_C_and_1_bar": -207, "desorption": {"log10_prefactor_per_second_at_400_C": 18.7, "arrhenius_activation_energy_eV_at_400_C": {"r²SCAN+rVV10": 4.57, "rev-vdW-DF2": 3.97, "optB88-vdW": 3.89}, "log10_rate_constant_per_second": {"r²SCAN+rVV10": [-25.4, -15.6, -9.3], "rev-vdW-DF2": [-19.6, -11.1, -5.7], "optB88-vdW": [-18.8, -10.4, -5.1], "spread": [6.6, 5.2, 4.2]}}, "log10_share_of_sites_taken_if_it_did_not_react": {"r²SCAN+rVV10": [0.0, 0.0, 0.0], "rev-vdW-DF2": [0.0, 0.0, 0.0], "optB88-vdW": [0.0, 0.0, 0.0], "spread": [0.0, 0.0, 0.0]}}, "reactions": [{"equation": "MoCl₅ → MoCl₄* + Cl*", "note": "By r²SCAN+rVV10 at 250 °C its product mostly falls back, so its rate rests on the assumed further step, and would be higher if that is quicker, as when its parts move apart on the metal or one of them desorbs.", "vibrations": "from the clean face and estimated", "over_its_transition_state_from_the_bound_molecule": {"log10_prefactor_per_second_at_400_C": 13.2, "arrhenius_activation_energy_eV_at_400_C": {"r²SCAN+rVV10": 0.84, "rev-vdW-DF2": 0.85, "optB88-vdW": 0.83}, "log10_rate_constant_per_second": {"r²SCAN+rVV10": [5.2, 6.9, 8.1], "rev-vdW-DF2": [5.1, 6.9, 8.0], "optB88-vdW": [5.2, 7.0, 8.1], "spread": [0.1, 0.1, 0.1]}}, "log10_reverse_rate_constant_per_second": {"r²SCAN+rVV10": [12.4, 12.4, 12.3], "rev-vdW-DF2": [12.7, 12.6, 12.5], "optB88-vdW": [12.7, 12.6, 12.6], "spread": [0.3, 0.2, 0.3]}, "log10_rate_of_first_reaching_its_product_per_site_per_second": {"r²SCAN+rVV10": [4.1, 4.1, 4.0], "rev-vdW-DF2": [4.1, 4.1, 4.0], "optB88-vdW": [4.1, 4.1, 4.0], "spread": [0.0, 0.0, 0.0]}, "log10_rate_per_site_per_second_if_it_were_the_only_reaction": {"r²SCAN+rVV10": [-7.2, -5.4, -4.2], "rev-vdW-DF2": [-7.6, -5.7, -4.5], "optB88-vdW": [-7.5, -5.7, -4.4], "spread": [0.4, 0.3, 0.3]}}, {"equation": "MoCl₅ → its products* (Mo–Cl parted)", "note": "No barrier was found on the path to its product. By r²SCAN+rVV10 at 250 °C its product mostly falls back, so its rate rests on the assumed further step, and would be higher if that is quicker.", "vibrations": "estimated", "log10_rate_per_site_per_second_if_it_were_the_only_reaction": {"r²SCAN+rVV10": [-19.4, -14.9, -12.0], "rev-vdW-DF2": [-18.3, -14.1, -11.3], "optB88-vdW": [-15.1, -11.5, -9.2], "spread": [4.3, 3.4, 2.8]}}]}}, "run_times": ["annealing of the layer with the learned potential PET-MAD and D3(BJ), 2 runs (144 to 156 atoms): 312 to 613 s each on 16 vCPUs (AMD EPYC).", "search for the precursor's poses on the layer with the learned potential PET-MAD and D3(BJ), 2 runs (150 to 162 atoms): 584 to 754 s each on 16 vCPUs (Intel Xeon).", "search for the precursor's reaction in the layer with the learned potential PET-MAD and D3(BJ), 3 runs (150 to 162 atoms): 2,328 to 3,479 s each on 16 vCPUs (Intel Xeon).", "r²SCAN+rVV10 relaxation of a molecule in the DFT code, with the learned potential PET-MAD choosing the steps (6 atoms): 104 s on 8 vCPUs (AMD EPYC).", "r²SCAN+rVV10 single point of a molecule in the DFT code, with a search for lower electronic states (6 atoms): 59 s on 8 vCPUs (AMD EPYC).", "r²SCAN+rVV10 relaxation, with the learned potential PET-MAD choosing the steps, 8 runs (150 to 162 atoms): 410 to 3,589 s each on 32 vCPUs (AMD EPYC, Intel Xeon).", "anneals by molecular dynamics, and relaxations with a learned potential, and not DFT, 7 runs (150 to 162 atoms): 64 to 169 s each on one shared H100.", "r²SCAN+rVV10 single point, with a search for lower electronic states, 11 runs (150 to 162 atoms): 312 to 1,296 s each on 32 vCPUs (AMD EPYC, Intel Xeon).", "r²SCAN+rVV10 relaxation, with the learned potential PET-MAD choosing the steps, 4 runs (144 to 156 atoms): 98 to 388 s each on 16 vCPUs (AMD EPYC, Intel Xeon).", "r²SCAN+rVV10 single point, with a search for lower electronic states, 2 runs (144 to 156 atoms): 1,422 to 2,612 s each on 16 vCPUs (AMD EPYC, Intel Xeon).", "r²SCAN+rVV10 search for a saddle in the DFT code, with the learned potential PET-MAD choosing the steps, 5 runs (150 to 162 atoms): 969 to 6,159 s each on 32 vCPUs (AMD EPYC, Intel Xeon).", "r²SCAN+rVV10 held relaxation, with the learned potential PET-MAD choosing the steps, 2 runs (162 atoms): 699 to 1,913 s each on 32 vCPUs (Intel Xeon).", "rev-vdW-DF2 single point, with a search for lower electronic states, 3 runs (144 to 162 atoms): 433 to 538 s each on 16 vCPUs (AMD EPYC).", "optB88-vdW single point, with a search for lower electronic states, 3 runs (144 to 162 atoms): 413 to 771 s each on 16 vCPUs (AMD EPYC).", "rev-vdW-DF2 single point of a molecule in the DFT code, with a search for lower electronic states (6 atoms): 35 s on 8 vCPUs (AMD EPYC).", "optB88-vdW single point of a molecule in the DFT code, with a search for lower electronic states (6 atoms): 36 s on 8 vCPUs (AMD EPYC).", "rev-vdW-DF2 single point, with a search for lower electronic states, 10 runs (150 to 162 atoms): 243 to 2,478 s each on 32 vCPUs (AMD EPYC, Intel Xeon).", "optB88-vdW single point, with a search for lower electronic states, 10 runs (150 to 162 atoms): 191 to 839 s each on 32 vCPUs (AMD EPYC, Intel Xeon)."]}